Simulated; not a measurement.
{"material": "AlN with Mg on 16.7% of the cation sites and Ta on 8.33% of the cation sites, as a (0001) film at +1% biaxial strain", "series": ["AlN with 8 Mg on cation sites and 4 Ta on cation sites, in a cell of 48 formula units, as a film: the strain changes", "AlN with 2n Mg on cation sites and n Ta on cation sites, in a cell of 48 formula units, as a film at +1% strain: the number n changes"], "method": "Plane-wave PAW DFT in our DFT code, with static nuclei, in a neutral periodic cell of 48 formula units, Al36Mg8Ta4N48. Structures were searched with the learned potential PET-MAD, which also proposed the steps, and relaxed on r²SCAN+rVV10's forces at the k-point (¼, ¼, ¼). Values in r²SCAN, PBEsol and LDA are each relaxed again in that functional, on its own lattice, and HSE06's are single points on the r²SCAN+rVV10 structures. Energies, gaps and charges are taken on four k-points that include Γ, after a search for lower electronic states, which also tries spin in the main method, and in the others if the gap is narrow. A gap is between the last filled and the first empty level there, a defect's included. The smooth cutoff is centred at 570 eV, or 510 eV in HSE06. The film is a bulk cell with no surfaces, whose plane is held at this strain from the same composition's stress-free wurtzite phase (positive is tensile). Its height is free. The cations are in one fixed quasi-random arrangement. Coordinations are Hoppe's effective ones, with their weighted bond lengths. The dopants' and vacancies' sites aren't searched again in the reversed state, so it can differ in energy. Uniform reversal is a climbing elastic band on which the columns of atoms along c are held in step. The atoms are otherwise free. A barrier is its top over the starting state. That top wasn't tested for a second unstable direction, so a lower way may lie beside it. The polarisation is half the charge that a reversal moves along c, by Berry phases. Those phases, and the images' and the reversed state's energies, are at (¼, ¼, ¼). The steepest slope is the field along c at which the band's own path would run downhill throughout. Nothing is relaxed in a field, so it only estimates the intrinsic coercive field. Real films switch by nuclei and moving walls, at lower fields. The free path holds no atoms, and its barrier depends on the cell's size. It was searched with PET-MAD, on which its way between the saddles rests. The other methods have only the saddle that is highest in the main one.", "known_errors": ["The checks against measurements give mean differences, for r²SCAN+rVV10 unless another method is named. Our marks were set beforehand. A value's is in brackets, and changes between compositions or stresses have to be within 50% of their size, with 80% going the right way.", "The polarisation, against the remanent one of AlScN, AlBN, AlYN, AlGdN, GaScN and ZnMgO films: 7% off on 15 values (mark 10%); the changes are 37% off; 6 of 6 go the right way. This met our marks.", "The steepest slope of a uniform reversal's energy against its polarisation, in stress-free cells, against alloy films' coercive fields: 4.0 times as large on 9 values (mark 50%). This missed our marks. In clamped AlScN it's 6 times. Films switch by nuclei and moving walls.", "That slope's relative changes, against those of coercive fields: the changes are 39% off; 12 of 14 go the right way. This met our marks.", "Barriers have no measured values. Other dopants weren't checked, nor the effects of vacancies.", "VASP's r²SCAN+rVV10 differs by 1% on 6 barriers (of 228 meV per formula unit on average).", "In undoped crystals, on 24 barriers (of 409 meV per formula unit on average), the differences from the RPA are 3% for r²SCAN+rVV10, 4% for r²SCAN, 8% for PBEsol, 4% for LDA and 2% for HSE06.", "The free path is searched twice, the second time harder, and the lower sound one is kept. ", "Our DFT code warns that the Berry phases' mesh is coarse, but 2×2×4 k-points changed 7 polarisations by 0.2% at most.", "Another quasi-random arrangement of the dopants changed 12 uniform barriers by 4% on average, and 19 meV per formula unit at most."], "starting_state": {"r²SCAN+rVV10": {"a_A": 3.212, "c_A": 4.982, "c_over_a": 1.551, "mean_u": 0.3883, "least_and_most_buckling_of_a_column_A": [0.36, 0.66], "volume_per_cation_site_A3": 22.25, "by_element": {"Al": {"coordination": 3.9, "bond_A": 1.902, "bader_charge_e": 2.5}, "Mg": {"coordination": 3.9, "bond_A": 2.058, "bader_charge_e": 1.7}, "Ta": {"coordination": 3.9, "bond_A": 1.948, "bader_charge_e": 2.51}, "N": {"coordination": 3.9, "bond_A": 1.925, "bader_charge_e": -2.36}}, "mean_stress_in_the_plane_GPa": 3.7}, "gap_eV": {"r²SCAN+rVV10": 2.44, "HSE06": 3.27}}, "uniform_reversal": {"by the layered hexagonal structure": {"motion": "Each buckled layer flattens, and buckles the other way.", "barrier_meV_per_formula_unit": {"r²SCAN+rVV10": 246.3, "r²SCAN": 255.2, "PBEsol": 214.4, "LDA": 211.1, "HSE06": 248.4}, "polarisation_uC_per_cm2": {"r²SCAN+rVV10": 122.0, "r²SCAN": 122.1, "PBEsol": 120.6, "LDA": 122.0}, "steepest_slope_as_a_field_there_and_back_MV_per_cm": {"r²SCAN+rVV10": [25.1, 23.5], "r²SCAN": [25.8, 24.2], "PBEsol": [22.1, 20.6], "LDA": [22.2, 20.6]}, "reversed_state's_energy_meV_per_formula_unit": {"r²SCAN+rVV10": 6.5, "r²SCAN": 6.5, "PBEsol": 6.3, "LDA": 6.3}, "r²SCAN+rVV10": {"anions'_mean_travel_against_the_cations_A": 1.114, "effective_charge_of_an_anion_over_that_travel_e": -3.04, "images": {"charge_switched_uC_per_cm2": [0.0, 7.9, 18.1, 32.7, 55.0, 85.0, 120.5, 158.9, 188.7, 210.9, 225.8, 236.1, 244.1], "energy_meV_per_formula_unit": [0.0, 12.7, 45.3, 96.0, 161.9, 221.1, 245.9, 218.0, 159.9, 98.0, 49.7, 18.6, 6.5], "largest_force_left_eV_per_A": 0.04}}, "top": {"r²SCAN+rVV10": {"a_A": 3.212, "c_A": 4.38, "c_over_a": 1.364, "mean_u": 0.499, "least_and_most_buckling_of_a_column_A": [0.0, 0.01], "volume_per_cation_site_A3": 19.56, "by_element": {"Al": {"coordination": 3.8, "bond_A": 1.865, "bader_charge_e": 2.52}, "Mg": {"coordination": 4.3, "bond_A": 2.0, "bader_charge_e": 1.7}, "Ta": {"coordination": 4.3, "bond_A": 1.958, "bader_charge_e": 2.53}, "N": {"coordination": 3.9, "bond_A": 1.89, "bader_charge_e": -2.39}}, "mean_stress_in_the_plane_GPa": -23.9}, "gap_eV": {"r²SCAN+rVV10": 0.8, "HSE06": 1.52}}}}, "lowest_free_path_found": {"search": "PET-MAD relaxed 10 paths, towards 1 reversed state. The one that was kept, by its r²SCAN+rVV10 top, began as the route by the layered hexagonal structure, taken by single columns. It has 19 high summits in PET-MAD, of which r²SCAN+rVV10 refined 1.", "barrier_meV_per_formula_unit": {"r²SCAN+rVV10": 77.5, "r²SCAN": 74.9, "PBEsol": 74.8, "LDA": 77.2, "HSE06": 75.3}, "r²SCAN+rVV10": {"barrier_eV_per_cell": 3.72, "barrier_over_the_lowest_uniform_one": 0.31, "columns_at_the_top": {"under a fifth of the way": 6, "on their way": 2, "over four fifths of the way": 16}}, "top": {"r²SCAN+rVV10": {"a_A": 3.212, "c_A": 5.026, "c_over_a": 1.565, "mean_u": 0.5442, "least_and_most_buckling_of_a_column_A": [-0.68, 0.64], "volume_per_cation_site_A3": 22.45, "by_element": {"Al": {"coordination": 3.9, "bond_A": 1.895, "bader_charge_e": 2.5}, "Mg": {"coordination": 3.8, "bond_A": 2.045, "bader_charge_e": 1.7}, "Ta": {"coordination": 4.0, "bond_A": 1.945, "bader_charge_e": 2.51}, "N": {"coordination": 3.8, "bond_A": 1.918, "bader_charge_e": -2.37}}, "mean_stress_in_the_plane_GPa": 2.0}, "gap_eV": {"r²SCAN+rVV10": 2.3, "HSE06": 3.06}}}, "changes": {"from": "AlN with Mg on 16.7% of the cation sites and Ta on 8.33% of the cation sites, as a (0001) film at 0% biaxial strain", "the barrier to uniform reversal by the layered hexagonal structure, in meV per formula unit": {"r²SCAN+rVV10": -70.7, "r²SCAN": -69.5, "PBEsol": -68.2, "LDA": -70.8, "HSE06": -69.6, "methods_agree_on_the_sign": "yes"}, "the barrier on the lowest free path found, in meV per formula unit": {"r²SCAN+rVV10": -4.4, "r²SCAN": -3.9, "PBEsol": -4.7, "LDA": -5.0, "HSE06": -4.0, "methods_agree_on_the_sign": "yes"}, "the polarisation that reverses by the layered hexagonal structure, in μC/cm²": {"r²SCAN+rVV10": -5.3, "r²SCAN": -5.1, "PBEsol": -5.5, "LDA": -5.8, "methods_agree_on_the_sign": "yes"}}, "r²SCAN+rVV10_structure_at_the_top_by_the_layered_hexagonal_structure": {"cell_A": [[9.635, 0.0, 0.0], [0.0, 11.125, 0.0], [0.0, 0.0, 8.76]], "fractional_positions": {"Al": "0.9983 0.0059 0.9728; 0.1593 0.2531 0.9816; 0.9970 0.1652 0.2255; 0.1610 0.4126 0.2356; 0.9984 0.0003 0.4719; 0.1608 0.2478 0.4623; 0.9923 0.1683 0.7186; 0.1539 0.4149 0.7081; 0.9982 0.4962 0.9790; 0.0007 0.6650 0.2113; 0.1653 0.9249 0.2089; 0.9948 0.5011 0.4651; 0.1562 0.7556 0.4734; 0.9948 0.6615 0.7330; 0.1606 0.9214 0.7359; 0.3324 0.1671 0.2175; 0.5034 0.4093 0.2247; 0.5060 0.2462 0.4640; 0.3321 0.4902 0.9710; 0.5050 0.7497 0.9614; 0.5009 0.9268 0.2153; 0.5058 0.7565 0.4840; 0.5071 0.9215 0.7294; 0.8346 0.2523 0.9815; 0.6681 0.1627 0.2066; 0.6705 0.0010 0.4725; 0.8292 0.2488 0.4636; 0.6745 0.1638 0.7383; 0.8370 0.4140 0.7209; 0.6694 0.4985 0.9539; 0.8374 0.7528 0.9590; 0.8363 0.9220 0.2160; 0.6704 0.4966 0.4908; 0.8400 0.7555 0.4865; 0.6758 0.6676 0.7213; 0.8356 0.9217 0.7292", "Mg": "0.1595 0.7528 0.9717; 0.3341 0.0000 0.9778; 0.5028 0.2529 0.9792; 0.3327 0.9979 0.4653; 0.5045 0.4125 0.7206; 0.3349 0.4890 0.4745; 0.6705 0.9978 0.9724; 0.8348 0.4137 0.2237", "Ta": "0.3313 0.1659 0.7256; 0.3296 0.6641 0.2239; 0.3293 0.6649 0.7218; 0.6731 0.6680 0.2241", "N": "0.0005 0.0022 0.2221; 0.1644 0.2484 0.2233; 0.9973 0.1656 0.4712; 0.1538 0.4121 0.4700; 0.9982 0.0045 0.7214; 0.1551 0.2534 0.7194; 0.9982 0.1704 0.9718; 0.1645 0.4171 0.9725; 0.0085 0.5054 0.2222; 0.1624 0.7542 0.2239; 0.9986 0.6665 0.4723; 0.1555 0.9133 0.4749; 0.9979 0.5011 0.7207; 0.1583 0.7506 0.7200; 0.9897 0.6595 0.9708; 0.1564 0.9223 0.9686; 0.3330 0.0022 0.2216; 0.4995 0.2447 0.2266; 0.3304 0.1778 0.4780; 0.5137 0.4120 0.4619; 0.3341 0.9923 0.7210; 0.5067 0.2389 0.7159; 0.3216 0.1754 0.9635; 0.5025 0.4286 0.9823; 0.3307 0.4929 0.2214; 0.4981 0.7570 0.2234; 0.3335 0.6755 0.4727; 0.5109 0.9132 0.4753; 0.3204 0.4968 0.7241; 0.5087 0.7485 0.7213; 0.3412 0.6607 0.9720; 0.5012 0.9057 0.9684; 0.6688 0.9973 0.2275; 0.8329 0.2412 0.2250; 0.6682 0.1641 0.4721; 0.8331 0.4169 0.4772; 0.6716 0.9993 0.7167; 0.8327 0.2516 0.7183; 0.6767 0.1701 0.9720; 0.8331 0.4172 0.9664; 0.6606 0.5035 0.2215; 0.8438 0.7537 0.2239; 0.6697 0.6684 0.4706; 0.8355 0.9163 0.4703; 0.6768 0.5074 0.7224; 0.8354 0.7532 0.7212; 0.6703 0.6685 0.9747; 0.8452 0.9114 0.9738"}}, "run_times": ["one route's r²SCAN+rVV10 relaxations and elastic bands in our DFT code, with starts and steps from PET-MAD (96 atoms): 680 s on 8 vCPUs (Intel Xeon).", "a search for paths with PET-MAD, and its r²SCAN+rVV10 saddles in our DFT code, 2 runs (96 atoms): 3,628 to 3,731 s each on 16 vCPUs (AMD EPYC, Intel Xeon).", "r²SCAN+rVV10 single points in our DFT code, with a search for lower electronic states and Bader charges (96 atoms): 847 s on 8 vCPUs (AMD EPYC).", "the phases, bands and saddle relaxed again in r²SCAN, in our DFT code, with steps from PET-MAD (96 atoms): 1,004 s on 8 vCPUs (Intel Xeon).", "r²SCAN single points in our DFT code, with a search for lower electronic states (96 atoms): 292 s on 8 vCPUs (Intel Xeon).", "the phases, bands and saddle relaxed again in PBEsol, in our DFT code, with steps from PET-MAD (96 atoms): 627 s on 8 vCPUs (Intel Xeon).", "PBEsol single points in our DFT code, with a search for lower electronic states (96 atoms): 558 s on 8 vCPUs (Intel Xeon).", "the phases, bands and saddle relaxed again in LDA, in our DFT code, with steps from PET-MAD (96 atoms): 833 s on 8 vCPUs (Intel Xeon).", "LDA single points in our DFT code, with a search for lower electronic states (96 atoms): 151 s on 8 vCPUs (AMD EPYC).", "HSE06 single points in our DFT code, with a search for lower electronic states (96 atoms): 55 s on one H100.", "r²SCAN+rVV10 single points in our DFT code, with a search for lower electronic states and Berry phases (96 atoms): 383 s on 8 vCPUs (Intel Xeon).", "r²SCAN single points in our DFT code, with a search for lower electronic states and Berry phases (96 atoms): 342 s on 8 vCPUs (AMD EPYC).", "PBEsol single points in our DFT code, with a search for lower electronic states and Berry phases (96 atoms): 271 s on 8 vCPUs (Intel Xeon).", "LDA single points in our DFT code, with a search for lower electronic states and Berry phases (96 atoms): 91 s on 8 vCPUs (AMD EPYC)."]}